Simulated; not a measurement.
{"formula": "K3CeDy3S8", "space_group": "R-3m", "property": "effective masses", "method": {"name": "r²SCAN+rVV10 without spin–orbit coupling or phonons, as the bare bands' conductivity masses, averaged over each edge's carriers at 300 K", "program": "Our DFT code and BoltzTraP2 26.3.1"}, "notes": ["A carrier's mass is the harmonic mean over directions.", "The distance to the next band is the least at one k-point, among the states within 0.1 eV of the edge.", "A density-of-states mass gives the effective density of states at 300 K, and can lie under the conductivity mass where a band isn't parabolic.", "Real 4f levels, which are left out, can lie within the gap, and then take the place of a band edge.", "Spin–orbit coupling splits a degenerate valence top, and can make the holes' density-of-states mass lighter.", "Values are capped at 50 mₑ. A heavier mass is only rough, and the interpolation's noise can make it far too light.", "Coordinates of k are in the reciprocal axes of the conventional cell.", "The remaining notes are on the crystal's structure and ground state.", "Dy is calculated as trivalent, with its 4f electrons held in the core, so their moment and levels are left out. Its PAW file is pslibrary's, regenerated with an added f projector that was set by agreement with VASP.", "r²SCAN leaves the 4f electron of trivalent Ce at the Fermi level, which can make an insulator a metal. A partly filled 4f shell has several states in r²SCAN, and a calculation can end in one that is up to 0.1 eV per atom above the lowest.", "The gap in r²SCAN+rVV10 is typically 20 to 30% too narrow, by our tests."], "caution": "Some of these results are doubtful; see the notes after them.", "values": {"electron_mass_mₑ": "over 50", "electron_masses_by_direction_mₑ": {"in the ab plane": "over 50", "along c": "over 50"}, "electron_density_of_states_mass_mₑ": 32, "effective_density_of_conduction_states_at_300_K_per_cm3": 4.5e+21, "conduction_bottom_at": "zone-boundary point k = (0, 0.5, 1)", "distance_to_the_next_conduction_band_eV": 0.17, "hole_mass_mₑ": 1.4, "hole_masses_by_direction_mₑ": {"in the ab plane": 0.94, "along c": 12}, "hole_density_of_states_mass_mₑ": 2.8, "effective_density_of_valence_states_at_300_K_per_cm3": 1.2e+20, "valence_top_at": "Γ", "distance_to_the_next_valence_band_eV": 0.0}, "structure": {"cell": {"a": 8.018, "c": 22.004}, "sites": [["K", "9d", 0.5, 0, 0.5], ["Ce", "3a", 0, 0, 0], ["Dy", "9e", 0.5, 0, 0], ["S", "6c", 0, 0, 0.2658], ["S", "18h", 0.1659, 0.8341, 0.0666]], "relaxed_in": "r²SCAN+rVV10", "starting_structure": "a calculated one from the Alexandria database"}, "ground_state": {"method": "r²SCAN+rVV10", "program": "our DFT code", "energy_above_hull_meV_per_atom": 31, "magnetic_order_without_the_4f_moments_of_Dy": "none"}, "notes_on_the_results": {"notes": ["The conduction band comes within 0.02 eV of its bottom at Γ too.", "Electrons, whose edge lies at the zone-boundary point k = (0, 0.5, 1): 2000 mₑ in the ab plane and 15000 along c, with a harmonic mean of 2800. Their band comes within 0.02 eV of that edge at Γ, where the gap counts as direct. Their density-of-states mass, with all bands and valleys, is 31.7 mₑ. At the edge's own wavevector, the next band lies 0.17 eV higher. Among the states within 0.1 eV of the edge, that vertical distance is no smaller.", "Two bands meet at the valence top, to within 5 meV.", "HSE06 puts the conduction bottom at zone-boundary point k = (0, 0, 1.5), so the electrons' masses may differ from these.", "The gap of these bands, 1.46 eV, is well under HSE06's, 2.54, so their edges may be other states than the real ones, or have other shapes.", "The conduction band may be cerium's 4f, which r²SCAN misplaces.", "The remaining notes are on the crystal's structure and ground state.", "Its Ce comes out tetravalent, with no moment, which is doubtful in a compound without N, O, F or Cl: in our tests Ce was trivalent in all 30 such compounds that had a gap and a measured structure, though most of their formulas ask for that. So the real crystal, if it exists, may have moments on Ce, and then a narrower gap or none, whatever the method's usual error."], "on_the_method": {"known_error": "We have no test on bands as narrow as its electrons', whose masses depend strongly on the functional, and whose real carriers often hop as small polarons."}}, "run_times": {"this_property": ["Our DFT code, r²SCAN+rVV10 single point with band energies (15 atoms, 25 k-points, bands at 19 k-points): 20 s on 4 vCPUs (Intel Xeon).", "Our DFT code, r²SCAN+rVV10 single point with band energies, 5 runs (15 atoms, 25 k-points): from 10 s (bands at 260 k-points) to 35 s (bands at 320 k-points) on 16 vCPUs, summing to 2.0 min.", "BoltzTraP2, band interpolation and Boltzmann transport (15 atoms, 12 bands, 428 irreducible k-points): 16 s on 4 vCPUs (AMD EPYC).", "Together these used 34 vCPU-minutes."]}}